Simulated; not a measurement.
{"title": "GaCH₃(g) + NH₂* → NH(GaH(CH₃))*, at a surface Ga atom on otherwise H-covered GaN(0001)", "sort": "insertion in a surface bond", "process": "epitaxy on GaN from the vapour, or its doping, pretreatment or contamination", "equation": "GaCH₃(g) + NH₂* → NH(GaH(CH₃))*", "surface": "H-covered GaN(0001): the face that ends in Ga. Three top atoms in four bear H, except at the reacting site. The site is two neighbouring top atoms (Ga and Ga), of which the first bears NH₂ and the second H. The step takes place at the first of those two atoms. In the equation, * marks a group on the surface.", "molecules": ["monomethylgallium"], "series": [{"series": "insertion in a surface bond, as the reaction changes (crystal: GaN; face: (0001); cover of the other sites: H; other atom's group: H; at a surface Ga atom, with one top atom in four uncovered)", "what_changes": "the reaction", "here": "GaCH₃(g) + NH₂* → NH(GaH(CH₃))*"}, {"series": "insertion in a surface bond, as the crystal changes (reaction: GaCH₃(g) + NH₂* → NH(GaH(CH₃))*; face: (0001); cover of the other sites: H; other atom's group: H)", "what_changes": "the crystal", "here": "GaN, at a surface Ga atom, with one top atom in four uncovered"}], "method": {"slab": "The slab has 8 atomic layers, and was built at the bulk's r²SCAN+rVV10 lattice constants. Its lowest two layers are held, as is the underside's ending of H on three dangling bonds in four and BF₃ on the fourth. The top's reconstruction and cover were chosen, and weren't tested against others. For this record DFT relaxed all but the 45 held atoms of the slab's 128 (Ga₄₈B₃N₄₉H₁₉F₉), in a periodic cell of 11.01 by 11.01 Å at 120° (1.05 nm²) that is 27.5 Å high.", "dft": "Plane-wave PAW DFT in our DFT code, with a cutoff of 570 eV (around which the plane waves fade out), a 2×2 mesh of k-points shifted from Γ by 0.5 and 0.5 of a step, Gaussian smearing of 0.02 eV and a dipole correction. Each gas is one molecule in a box, at the same cutoff. Structures were converged on r²SCAN+rVV10's own forces, to 0.03 eV/Å unless a doubt says otherwise, by our optimiser, in which a learned potential only chooses the next point. Each energy is then a single point with a search for lower electronic states, magnetic ones included. The values in HSE06-D3(BJ), rev-vdW-DF2, RPBE and ωB97M-V are such single points on r²SCAN+rVV10's structures, and not those methods' own minima or saddles. RPBE has no dispersion term, so can put a state that dispersion binds, as it does a large adsorbed molecule, far too high.", "search": "Paths were searched with the potential PET-MAD (PET-MAD-S 1.6, learned from r²SCAN without spin), with D3(BJ) added. From 2 choices of reacting atoms it relaxed 112 poses with the bonds half made, tried to climb from 20 of them to saddles, and drove the bonds from 10 other starts, and found 10 paths, repeats included. 3 of the lowest paths were then tried in DFT. The record gives one that runs downhill from the gas if there is one, and otherwise the lowest, preferring those without side reactions. Each saddle has a negative curvature in DFT, and was followed down on both sides. A lower path, or another reaction altogether, may exist. Any barrier between the gas and the path's start wasn't searched for in DFT.", "zero_point_terms": "They are harmonic, from the vibrations of 9 atoms at and around the reacting bonds, with all the others held. Each is for r²SCAN+rVV10's own states, and needn't suit a method whose value is between others.", "warnings": "The optimiser's points go through the program's interface for dynamics, which can warn of a trajectory's energy whenever the search jumps to an unrelated structure. A real change of electronic state at a given structure shows against its single point, and is then listed as a doubt."}, "known_errors": ["This sort of step hasn't been checked against measurements. Where 17 of our saddles' energies from the gas were set against experiments, mostly for small molecules on silicon and metals, r²SCAN+rVV10 was off by 0.38 eV on average (70% of their mean size), and too low in 16. On the same structures the error was 0.30 eV (55%) in rev-vdW-DF2, 0.28 eV (51%) in RPBE.", "In 94 random steps of this kind, a second search with two to four times the tries found a path more than 0.1 eV lower, or one with no barrier, in 6, where barriers averaged 1.0 eV. Six slower ones hadn't ended, and neither search can find a mechanism that wasn't among its routes.", "On our structures, mostly of non-metals, VASP's single points repeated 133 of r²SCAN+rVV10's barriers to 0.008 eV on average (1% of their mean size), and 159 reaction energies to 0.012 eV (1%). A finer k-mesh moved such values by under 0.01 eV on average (under 1%), and by 0.17 eV at most.", "Energies are electronic ones, extrapolated to no smearing, with no zero-point, thermal or entropy terms and no spin–orbit coupling. They hold for this slab and coverage, and the slab's size wasn't varied for this case."], "doubts": ["Some of these results are doubtful; see the notes after them."], "reacting_bonds": {"site_and_mechanism": "the Ga atom enters the N–H bond", "bonds_to_form": ["Ga129–N126", "Ga129–H128"], "bonds_to_break": ["N126–H128"]}, "outcome": "Two saddles were found on the path.", "values": [{"quantity": "barrier", "definition": "The energy of saddle 1 less that of the adsorbed complex. The path itself starts 2.11 eV above the latter, and no barrier between those two was calculated. The barrier leaves out saddle 2, since intermediate 1 already has the bonding of the path's end, but for which of some like atoms is which.", "eV": {"r²SCAN+rVV10": 2.47, "HSE06-D3(BJ)": 2.64, "rev-vdW-DF2": 2.33, "RPBE": 2.35, "ωB97M-V": 2.89}, "agreement": "The slab's 4 methods with dispersion span 0.56 eV, or 23% of r²SCAN+rVV10's value.", "zero_point_term_to_add_eV": {"r²SCAN+rVV10": -0.17}}, {"quantity": "saddle's energy from the gas", "definition": "The energy of saddle 1 less that of the reactants apart. It's negative where the saddle lies below the gas's level.", "eV": {"r²SCAN+rVV10": -0.63, "HSE06-D3(BJ)": -0.47, "rev-vdW-DF2": -0.29, "RPBE": 0.26, "ωB97M-V": 0.04}, "agreement": "The slab's 4 methods with dispersion disagree on the sign, and span 0.67 eV, or 106% of r²SCAN+rVV10's value. RPBE, without dispersion, has the opposite sign to r²SCAN+rVV10.", "zero_point_term_to_add_eV": {"r²SCAN+rVV10": -0.06}}, {"quantity": "reverse barrier", "definition": "The energy of saddle 1 less that of the path's end. It's the largest such rise on the way back from the path's end.", "eV": {"r²SCAN+rVV10": 1.62, "HSE06-D3(BJ)": 1.7, "rev-vdW-DF2": 1.43, "RPBE": 1.47, "ωB97M-V": 1.94}, "agreement": "The slab's 4 methods with dispersion span 0.51 eV, or 31% of r²SCAN+rVV10's value.", "zero_point_term_to_add_eV": {"r²SCAN+rVV10": -0.03}}, {"quantity": "adsorption energy", "definition": "The energy of the adsorbed complex less that of the reactants apart. It's negative where the gas binds. The value includes a change of the surface's own, in which Ga1–N126 parted. Only places near the reacting sites were searched.", "eV": {"r²SCAN+rVV10": -3.1, "HSE06-D3(BJ)": -3.1, "rev-vdW-DF2": -2.62, "RPBE": -2.09, "ωB97M-V": -2.85}, "agreement": "The slab's 4 methods with dispersion agree on the sign, and span 0.48 eV, or 15% of r²SCAN+rVV10's value. RPBE, without dispersion, has the same sign as r²SCAN+rVV10.", "zero_point_term_to_add_eV": {"r²SCAN+rVV10": 0.1}}, {"quantity": "reaction energy", "definition": "The energy of the path's end less that of the reactants apart. It's negative where the step releases energy. The product is the minimum in which this path ends, and may not be the lowest.", "eV": {"r²SCAN+rVV10": -2.24, "HSE06-D3(BJ)": -2.16, "rev-vdW-DF2": -1.72, "RPBE": -1.21, "ωB97M-V": -1.9}, "agreement": "The slab's 4 methods with dispersion agree on the sign, and span 0.52 eV, or 23% of r²SCAN+rVV10's value. RPBE, without dispersion, has the same sign as r²SCAN+rVV10.", "zero_point_term_to_add_eV": {"r²SCAN+rVV10": -0.03}}], "rate_constants": {"about": "log₁₀ of rates in s⁻¹ over one saddle at one site, by harmonic transition-state theory. Each takes its method's energies, and r²SCAN+rVV10's quantum vibrations of the atoms that the zero-point terms cover, with those under 50 cm⁻¹ raised to that. The spread is that of the methods with dispersion. It isn't the whole error, since tunnelling, other paths, anharmonic motion and the other atoms' entropy are left out. None is given where a barrier is too low for the theory, or from a molecule that the method binds by under 3kT. They haven't been checked against measurements, and aren't rates of growth or etching.", "tables": [{"of": "From the gas over saddle 1. It's for a free site and an ideal gas at 1 Torr, and holds while adsorbed molecules mostly desorb again. None is given where they would mostly fill the site.", "rates": [{"celsius": 900, "log10_per_second": {"r²SCAN+rVV10": null, "HSE06-D3(BJ)": null, "rev-vdW-DF2": 2.9, "RPBE": 0.5, "ωB97M-V": null}}, {"celsius": 1100, "log10_per_second": {"r²SCAN+rVV10": 4.0, "HSE06-D3(BJ)": 3.4, "rev-vdW-DF2": 2.8, "RPBE": 0.8, "ωB97M-V": 1.6}, "spread_in_decades": 2.4}]}, {"of": "From the adsorbed complex over saddle 1. The molecule can desorb instead, so this doesn't rank gases by how readily they react.", "rates": [{"celsius": 700, "log10_per_second": {"r²SCAN+rVV10": 0.7, "HSE06-D3(BJ)": -0.1, "rev-vdW-DF2": 1.5, "RPBE": 1.3, "ωB97M-V": -1.4}, "spread_in_decades": 2.9}, {"celsius": 900, "log10_per_second": {"r²SCAN+rVV10": 2.8, "HSE06-D3(BJ)": 2.1, "rev-vdW-DF2": 3.4, "RPBE": 3.3, "ωB97M-V": 1.0}, "spread_in_decades": 2.4}, {"celsius": 1100, "log10_per_second": {"r²SCAN+rVV10": 4.3, "HSE06-D3(BJ)": 3.7, "rev-vdW-DF2": 4.8, "RPBE": 4.7, "ωB97M-V": 2.7}, "spread_in_decades": 2.1}]}, {"of": "Backwards from the path's end over saddle 1.", "rates": [{"celsius": 700, "log10_per_second": {"r²SCAN+rVV10": 4.3, "HSE06-D3(BJ)": 3.9, "rev-vdW-DF2": 5.2, "RPBE": 5.0, "ωB97M-V": 2.6}, "spread_in_decades": 2.6}, {"celsius": 900, "log10_per_second": {"r²SCAN+rVV10": 5.7, "HSE06-D3(BJ)": 5.3, "rev-vdW-DF2": 6.5, "RPBE": 6.3, "ωB97M-V": 4.3}, "spread_in_decades": 2.2}, {"celsius": 1100, "log10_per_second": {"r²SCAN+rVV10": 6.7, "HSE06-D3(BJ)": 6.4, "rev-vdW-DF2": 7.4, "RPBE": 7.2, "ωB97M-V": 5.5}, "spread_in_decades": 1.9}]}]}, "states": {"about": "All of these are r²SCAN+rVV10's, unless a key names another method. An atom's number is its place in the cell, and a bonded neighbour is any atom within about 1.3 times the sum of the covalent radii, which at a saddle can be a mere contact. Energies count from the surface before the step, with any arriving gas far away. An imaginary wavenumber is from DFT's curvature along a direction that the optimiser's model gave, so its size is a lower limit. Stiff vibrations are the harmonic ones above 1300 cm⁻¹, of the atoms around the reacting bonds alone. A slab's gap and edges are those of the whole thin slab at its k-points, surface states and underside included, so they aren't the material's own. Those points omit Γ, so they can overstate even the slab's gap, and serve only to compare states. Where a molecule has no bound empty level, its LUMO is a state of its box. The dipole is the whole cell's, and is positive where its positive end is on top.", "in_order": [{"state": "the surface before the step", "is": "a minimum", "lengths_Å": {"N126–H128": 1.02}, "stiff_vibrations_per_cm": [1543, 3430, 3526], "bonded_neighbours_Å": {"N126": "H128 1.02, H127 1.02, Ga6 2.08, Ga1 2.09", "H128": "N126 1.02"}, "bader_charges_e": {"N126": -1.3, "H128": 0.4}, "gap_eV": {"r²SCAN+rVV10": 3.23, "HSE06-D3(BJ)": 4.12}, "band_edges_from_the_vacuum_eV": {"r²SCAN+rVV10": {"highest_filled": -6.6, "lowest_empty": -3.37}, "HSE06-D3(BJ)": {"highest_filled": -7.12, "lowest_empty": -3.0}}, "dipole_e_Å": 0.96}, {"state": "the arriving gas", "is": "a molecule of GaCH₃", "stiff_vibrations_per_cm": [1422, 1423, 2992, 3069, 3071], "bonded_neighbours_Å": {"Ga129": "C130 2.02"}, "bader_charges_e": {"Ga129": 0.51}, "homo_lumo_gap_eV": {"r²SCAN+rVV10": 3.1, "HSE06-D3(BJ)": 3.63}}, {"state": "the adsorbed complex", "is": "a minimum off the path, the lowest that was found with the gas whole, which may lie at another site", "energy_eV": -3.1, "lengths_Å": {"Ga129–Ga10": 2.44, "Ga129–N126": 2.07}, "stiff_vibrations_per_cm": [1445, 1454, 1548, 3036, 3112, 3129, 3439, 3522], "bonded_neighbours_Å": {"Ga10": "N24 1.97, N22 1.99, N20 2.00, Ga129 2.44", "N126": "H127 1.02, H128 1.02, Ga6 1.96, Ga129 2.07", "Ga129": "C130 1.95, H120 1.97, N126 2.07, Ga10 2.44"}, "bader_charges_e": {"Ga10": 1.19, "N126": -1.31, "Ga129": 0.9, "sum over the atoms from the gas": 0.53}, "gap_eV": {"r²SCAN+rVV10": 2.78, "HSE06-D3(BJ)": 3.5}, "dipole_e_Å": 1.12, "other_bonds_since_the_reactants": "Ga10–Ga129 and H120–Ga129 formed, and Ga1–N126 parted"}, {"state": "the path's start", "is": "a minimum", "energy_eV": -0.98, "lengths_Å": {"Ga129–N126": 1.95, "Ga129–H128": 2.45, "N126–H128": 1.03}, "other_bonds_since_the_reactants": "H120–Ga129 and H125–Ga129 formed, and Ga1–N126 parted"}, {"state": "saddle 1", "is": "a saddle", "energy_eV": -0.63, "lengths_Å": {"Ga129–N126": 1.88, "Ga129–H128": 2.65, "N126–H128": 1.37}, "angles_deg": {"H128–N126–Ga129": 108, "N126–H128–Ga129": 43}, "imaginary_wavenumber_per_cm": 1228, "stiff_vibrations_per_cm": [1448, 1454, 3045, 3132, 3140, 3493], "bonded_neighbours_Å": {"N126": "H127 1.02, Ga129 1.88, Ga6 1.94", "H128": "Ga10 1.87", "Ga129": "H120 1.72, H125 1.77, N126 1.88, C130 1.94"}, "bader_charges_e": {"N126": -1.37, "H128": 0.13, "Ga129": 1.39, "sum over the atoms from the gas": 1.07}, "gap_eV": {"r²SCAN+rVV10": 1.38, "HSE06-D3(BJ)": 1.94}, "dipole_e_Å": 1.22, "other_bonds_since_the_reactants": "Ga10–H128, H120–Ga129 and H125–Ga129 formed, and Ga1–N126 parted"}, {"state": "intermediate 1", "is": "a minimum", "energy_eV": -2.2, "lengths_Å": {"Ga129–N126": 1.82, "Ga129–H128": 3.84, "N126–H128": 3.46}, "other_bonds_since_the_reactants": "Ga10–H128, H120–Ga129 and H125–Ga129 formed, and Ga1–N126 parted"}, {"state": "saddle 2", "is": "a saddle", "energy_eV": -1.99, "lengths_Å": {"Ga129–N126": 1.79, "Ga129–H128": 2.98, "N126–H128": 3.23}, "angles_deg": {"H128–N126–Ga129": 66, "N126–H128–Ga129": 33}, "imaginary_wavenumber_per_cm": 33, "stiff_vibrations_per_cm": [1447, 1452, 1876, 3049, 3133, 3147, 3537], "bonded_neighbours_Å": {"N126": "H127 1.01, Ga129 1.79, Ga6 1.87", "H128": "Ga10 1.57", "Ga129": "H120 1.71, N126 1.79, C130 1.93"}, "bader_charges_e": {"N126": -1.46, "H128": -0.41, "Ga129": 1.4, "sum over the atoms from the gas": 1.11}, "gap_eV": {"r²SCAN+rVV10": 3.23, "HSE06-D3(BJ)": 4.14}, "dipole_e_Å": 1.25, "other_bonds_since_the_reactants": "Ga10–H128 and H120–Ga129 formed, and Ga1–N126 parted"}, {"state": "the path's end", "is": "a minimum", "energy_eV": -2.24, "lengths_Å": {"Ga129–N126": 1.82, "Ga129–H128": 1.85, "N126–H128": 2.94}, "stiff_vibrations_per_cm": [1447, 1455, 1606, 3051, 3136, 3144, 3512], "bonded_neighbours_Å": {"N126": "H127 1.02, Ga129 1.82, Ga6 1.87", "H128": "Ga10 1.66, Ga129 1.85", "Ga129": "H120 1.79, H128 1.85, N126 1.82, C130 1.94"}, "bader_charges_e": {"N126": -1.45, "H128": -0.46, "Ga129": 1.4, "sum over the atoms from the gas": 1.09}, "gap_eV": {"r²SCAN+rVV10": 2.95, "HSE06-D3(BJ)": 3.89}, "dipole_e_Å": 1.07, "other_bonds_since_the_reactants": "Ga10–H128 and H120–Ga129 formed, and Ga1–N126 parted"}]}, "structures": {"about": "Positions in Å of the reacting groups and the atoms that hold them, with the vacuum along +z. The slab is periodic in its plane, so two bonded atoms may be printed a cell apart. The minima and saddles are r²SCAN+rVV10's.", "the path's start": "Ga6 3.70 3.22 16.32; Ga10 3.67 6.35 16.88; H120 0.88 4.43 18.01; H125 0.99 1.84 18.01; N126 3.45 3.25 18.30; H127 4.05 2.58 18.78; H128 3.80 4.20 18.55; Ga129 1.59 3.19 18.87; C130 1.11 3.10 20.74; H131 1.44 4.01 21.25; H132 0.03 3.02 20.85; H133 1.58 2.24 21.21", "saddle 1": "Ga6 3.69 3.24 16.36; Ga10 3.67 6.30 16.72; H120 0.80 4.47 17.99; H125 1.02 1.89 18.01; N126 3.39 3.64 18.23; H127 4.15 3.40 18.86; H128 3.50 4.99 18.04; Ga129 1.66 3.28 18.89; C130 1.02 3.17 20.71; H131 1.33 4.06 21.25; H132 -0.07 3.10 20.73; H133 1.44 2.29 21.20", "saddle 2": "Ga6 3.68 3.19 16.41; Ga10 3.67 6.35 16.49; H120 1.03 4.64 17.99; H125 0.81 1.77 18.05; N126 3.47 3.08 18.26; H127 4.31 2.97 18.82; H128 3.57 6.30 18.06; Ga129 2.12 3.91 19.09; C130 1.46 4.28 20.86; H131 1.82 5.26 21.17; H132 0.37 4.30 20.86; H133 1.82 3.52 21.56", "the path's end": "Ga6 3.67 3.18 16.45; Ga10 3.66 6.34 16.36; H120 1.19 4.84 18.00; H125 0.83 1.62 18.07; N126 3.49 3.26 18.31; H127 4.33 3.01 18.82; H128 3.45 6.18 17.99; Ga129 2.71 4.78 18.95; C130 2.31 5.55 20.68; H131 2.71 6.56 20.72; H132 1.24 5.59 20.83; H133 2.76 4.95 21.46"}, "notes_on_the_results": {"doubts": ["As relaxed, the surface differs from the surface as it was built and described: it has gained 1 Ga–N bond.", "As the surface before the step was relaxed, Ga1–N126 formed, so it may differ from its description.", "The path's start lies 2.11 eV above the adsorbed complex. No path up to it was converged, so a higher saddle may lie there. Or a much easier way may start from that complex."]}, "run_times": ["relaxations with the learned potential PET-MAD and D3(BJ) (128 atoms): 127 s on 8 vCPUs (AMD EPYC).", "search for the step's paths with the learned potential PET-MAD and D3(BJ) (133 atoms): 2,669 s on 16 vCPUs (Intel Xeon).", "r²SCAN+rVV10 relaxation in our DFT code, with the learned potential PET-MAD choosing the steps, 4 runs (128 to 133 atoms): 164 to 646 s each on 16 vCPUs (AMD EPYC, Intel Xeon).", "r²SCAN+rVV10 single point in our DFT code, with a search for lower electronic states, 9 runs (128 to 133 atoms): 177 to 241 s each on 16 vCPUs (AMD EPYC).", "r²SCAN+rVV10 relaxation of a molecule in our DFT code, with the learned potential PET-MAD choosing the steps (5 atoms): 35 s on 8 vCPUs (AMD EPYC).", "r²SCAN+rVV10 single point of a molecule in our DFT code, with a search for lower electronic states (5 atoms): 47 s on 8 vCPUs (AMD EPYC).", "r²SCAN+rVV10 search for saddles and their ends in our DFT code, with the learned potential PET-MAD choosing the steps (133 atoms): 2,444 s on 16 vCPUs (AMD EPYC).", "rev-vdW-DF2 single point of a molecule in our DFT code, with a search for lower electronic states (5 atoms): 20 s on 8 vCPUs (AMD EPYC).", "RPBE single point of a molecule in our DFT code, with a search for lower electronic states (5 atoms): 14 s on 8 vCPUs (AMD EPYC).", "HSE06-D3(BJ) single point of a molecule in our DFT code, with a search for lower electronic states (5 atoms): 26 s on 8 vCPUs (AMD EPYC).", "ωB97M-V single point of a molecule in our DFT code, with a search for lower electronic states (5 atoms): 63 s on 8 vCPUs (AMD EPYC).", "rev-vdW-DF2 single point in our DFT code, with a search for lower electronic states (128 atoms): 123 s on 16 vCPUs (AMD EPYC).", "RPBE single point in our DFT code, with a search for lower electronic states (128 atoms): 134 s on 16 vCPUs (AMD EPYC).", "HSE06-D3(BJ) single point in our DFT code, with a search for lower electronic states (128 atoms): 30 s on one H200.", "ωB97M-V single point in our DFT code, with a search for lower electronic states (128 atoms): 59 s on one H200.", "rev-vdW-DF2 single points on 4 structures in our DFT code, with a search for lower electronic states (133 atoms): 836 s on 16 vCPUs (Intel Xeon).", "RPBE single points on 4 structures in our DFT code, with a search for lower electronic states (133 atoms): 508 s on 16 vCPUs (AMD EPYC).", "HSE06-D3(BJ) single points on 4 structures in our DFT code, with a search for lower electronic states (133 atoms): 101 s on one H200.", "ωB97M-V single points on 4 structures in our DFT code, with a search for lower electronic states (133 atoms): 253 s on one H200.", "r²SCAN+rVV10 force constants by finite differences in our DFT code, 5 runs (128 to 133 atoms): 488 to 1,572 s each on 16 vCPUs (AMD EPYC).", "r²SCAN+rVV10 force constants by finite differences in our DFT code (5 atoms): 143 s on 8 vCPUs (AMD EPYC)."]}